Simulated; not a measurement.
{"material": "amorphous Ti₀.₈Y₀.₂O₁.₉ on monolayer MoS₂", "family": "amorphous insulators on monolayer channels", "design": {"channel": "MoS2", "host": "Ti", "guest": "Y", "share": 0.2, "nitrogen": 0}, "what": "one cell of amorphous Ti₀.₈Y₀.₂O₁.₉", "formula": "Ti32Y8O76", "method": "Quenched from the melt with the learned potential PET-MAD, which also gave the vibrations, and relaxed with its cell in r²SCAN (our DFT code). The gap with vibrations is from one snapshot, so its difference from the gap at rest is noisy. A gap is at Γ. It passes over one filled level for every 20 anions, and up to as many empty ones that are spread over fewer than ten atoms. The number of empty levels that are passed over is 0 in r²SCAN, 0 in HSE06, and in dielectric-dependent PBE0 0 at rest and 1 in the snapshot. So those four gaps may not all end on the same level. With no empty level passed over in each, and the same filled ones, the gaps would be 3.30, 4.50, 4.84 and 4.46 eV. Our DFT code is version 0.2.0, and VASP is version 6.6.1, in our patched build r10. PET-MAD gives forces in two ways, as the gradient of its energy and by a quicker direct prediction, which needn't agree with it. This cell was quenched with the gradient, and the glasses in the method's own check against measurements with the direct forces. The optical permittivity is from r²SCAN in VASP.", "check_against_measurements": {"summary": "This method failed its check, against 20 barriers for holes by photoemission on MoS₂ and WS₂ of one or more layers. A change of insulator was 1.31 eV off (root mean square), where 0.5 was allowed and predicting no change gives 1.28. The values were 1.0 eV off, and the worst, one each of TiO₂ and ZnO, 2.5 eV. Three changes of channel on silica were 0.95 eV off, against 0.57. Six conduction edges by internal photoemission were from 0.4 eV too low to 1.4 eV too high. These figures are from before hydrogen was tethered to the anions in the melt. The channel's gap, which the barrier for electrons subtracts, is unchecked, as are the density, the permittivity and the bonds.", "properties": {}}, "caveats": ["By our own rule, a cell is partly crystallised if its cations' strongest Bragg peak is over half a perfect crystal's. Glassy ones have 0.15 to 0.4 of it, and some lie between.", "The hybrid's gaps of these glasses can miss those of real films by about 2 eV either way. Silica's is 9.9 eV against a measured 8.9 (Afanas'ev and Stesmans, 2000)."], "quench_ps": 14.1, "partly_crystallised": false, "density_g_cm3": 4.054, "optical_permittivity_zz": 4.877, "gap_ev": {"r2scan": 3.297, "hse06": 4.504, "dielectric_dependent_pbe0": 4.837, "dielectric_dependent_pbe0_with_vibrations": 4.551}, "cations": {"Ti": {"anions_around": 5.438, "median_bond_angstrom": 1.936}, "Y": {"anions_around": 8.0, "median_bond_angstrom": 2.361}}, "largest_force_left_ev_angstrom": 0.026, "structure_from_learned_potential": {"lattice_angstrom": [[11.336, 0.0, 0.0], [0.0, 11.336, 0.0], [0.0, 0.0, 11.336]], "sites_fractional": [["Ti", 0.8661, 0.9426, 0.9634], ["O", 0.085, 0.5381, 0.7207], ["O", 0.4933, 0.806, 0.3213], ["O", 0.7956, 0.3034, 0.931], ["O", 0.3926, 0.2, 0.389], ["O", 0.5159, 0.1584, 0.9123], ["Ti", 0.2004, 0.642, 0.8135], ["Ti", 0.4722, 0.3599, 0.6632], ["O", 0.8784, 0.6776, 0.7975], ["Y", 0.5748, 0.891, 0.6043], ["O", 0.2533, 0.7581, 0.312], ["O", 0.0364, 0.1746, 0.8523], ["Y", 0.4126, 0.5511, 0.0436], ["Y", 0.4558, 0.9565, 0.9526], ["O", 0.3361, 0.9825, 0.3096], ["O", 0.8509, 0.6485, 0.5814], ["O", 0.2433, 0.5793, 0.1554], ["Y", 0.2095, 0.7863, 0.0992], ["O", 0.6973, 0.8247, 0.1853], ["O", 0.5685, 0.4106, 0.0288], ["Ti", 0.6616, 0.1681, 0.4526], ["Ti", 0.1044, 0.816, 0.3589], ["O", 0.5292, 0.9766, 0.7689], ["O", 0.7747, 0.2883, 0.4161], ["Ti", 0.4417, 0.0789, 0.2499], ["Ti", 0.0869, 0.1647, 0.6836], ["O", 0.1697, 0.3125, 0.7095], ["O", 0.9623, 0.1158, 0.5954], ["O", 0.1565, 0.0237, 0.7439], ["O", 0.6055, 0.3104, 0.7423], ["O", 0.7416, 0.1441, 0.7625], ["O", 0.9407, 0.4869, 0.9129], ["O", 0.9942, 0.9476, 0.3893], ["O", 0.8612, 0.4864, 0.366], ["Ti", 0.579, 0.132, 0.7517], ["Ti", 0.4054, 0.5967, 0.5445], ["O", 0.2977, 0.3744, 0.2734], ["O", 0.4061, 0.9734, 0.5267], ["O", 0.6667, 0.7281, 0.7043], ["Ti", 0.9251, 0.5268, 0.7621], ["Ti", 0.8956, 0.6301, 0.4241], ["O", 0.5894, 0.813, 0.9533], ["Y", 0.7181, 0.0141, 0.2031], ["O", 0.763, 0.4731, 0.7071], ["O", 0.197, 0.8641, 0.4939], ["O", 0.858, 0.1586, 0.2086], ["Ti", 0.7108, 0.7397, 0.89], ["Ti", 0.216, 0.5108, 0.3004], ["O", 0.4409, 0.7506, 0.5361], ["O", 0.2753, 0.5893, 0.6337], ["Ti", 0.7829, 0.2421, 0.0901], ["Ti", 0.8647, 0.7602, 0.1721], ["Ti", 0.2625, 0.3184, 0.8704], ["Y", 0.1936, 0.2686, 0.1372], ["O", 0.0842, 0.437, 0.2305], ["Ti", 0.4989, 0.2631, 0.0362], ["O", 0.0191, 0.9399, 0.9257], ["O", 0.7964, 0.8899, 0.813], ["Ti", 0.8477, 0.7994, 0.686], ["Ti", 0.3527, 0.1256, 0.5313], ["Ti", 0.6872, 0.5831, 0.6223], ["O", 0.352, 0.3875, 0.5459], ["Ti", 0.1466, 0.041, 0.9273], ["O", 0.5451, 0.4121, 0.2879], ["O", 0.3662, 0.5445, 0.3941], ["O", 0.9882, 0.8676, 0.631], ["O", 0.6188, 0.0888, 0.5823], ["O", 0.5252, 0.5272, 0.6378], ["O", 0.3494, 0.3586, 0.0146], ["O", 0.6696, 0.5551, 0.4628], ["O", 0.572, 0.3235, 0.4842], ["O", 0.5799, 0.6173, 0.1489], ["O", 0.0275, 0.7239, 0.1788], ["O", 0.1234, 0.6714, 0.9507], ["O", 0.9027, 0.9338, 0.1509], ["O", 0.3829, 0.1776, 0.1384], ["Ti", 0.1918, 0.4451, 0.6056], ["O", 0.8254, 0.7863, 0.0029], ["O", 0.402, 0.7595, 0.0818], ["Y", 0.9403, 0.3175, 0.2986], ["Y", 0.0286, 0.5502, 0.0763], ["O", 0.8386, 0.7442, 0.3347], ["O", 0.8371, 0.5982, 0.1282], ["O", 0.7899, 0.0633, 0.4123], ["O", 0.1028, 0.1, 0.0767], ["O", 0.9584, 0.3087, 0.0796], ["O", 0.0816, 0.1809, 0.2853], ["O", 0.1317, 0.9221, 0.2218], ["O", 0.5853, 0.0942, 0.3331], ["O", 0.7818, 0.0698, 0.0115], ["O", 0.6261, 0.1983, 0.1223], ["O", 0.4319, 0.1906, 0.6604], ["O", 0.1317, 0.4462, 0.4664], ["O", 0.3342, 0.6018, 0.8777], ["Ti", 0.0277, 0.0433, 0.216], ["Ti", 0.6889, 0.4208, 0.3711], ["O", 0.7572, 0.3843, 0.1841], ["O", 0.1995, 0.1364, 0.5581], ["O", 0.6908, 0.5876, 0.9372], ["O", 0.2655, 0.168, 0.9048], ["Ti", 0.4262, 0.3682, 0.3847], ["O", 0.7726, 0.8895, 0.5663], ["Ti", 0.9802, 0.3155, 0.9192], ["Ti", 0.3604, 0.8488, 0.403], ["Ti", 0.5411, 0.7856, 0.1695], ["Ti", 0.6927, 0.5217, 0.0855], ["O", 0.9279, 0.3395, 0.7446], ["O", 0.3798, 0.3914, 0.7831], ["O", 0.0524, 0.6718, 0.4129], ["O", 0.2623, 0.9355, 0.9703], ["Ti", 0.77, 0.3003, 0.7735], ["O", 0.1345, 0.3773, 0.9591], ["O", 0.2105, 0.7895, 0.744], ["Ti", 0.8945, 0.9933, 0.5071], ["Ti", 0.1472, 0.8909, 0.6479], ["O", 0.5183, 0.9704, 0.1417]]}, "structure_after_r2scan": {"lattice_angstrom": [[11.276, 0.179, -0.088], [0.179, 11.225, -0.385], [-0.088, -0.385, 11.21]], "sites_fractional": [["Ti", 0.8749, 0.9387, 0.9606], ["O", 0.0787, 0.5357, 0.7244], ["O", 0.5075, 0.8156, 0.3563], ["O", 0.8003, 0.3065, 0.9329], ["O", 0.3661, 0.1932, 0.3748], ["O", 0.5273, 0.1658, 0.9152], ["Ti", 0.2014, 0.6476, 0.8102], ["Ti", 0.4647, 0.361, 0.6686], ["O", 0.8671, 0.6781, 0.7965], ["Y", 0.5622, 0.892, 0.5812], ["O", 0.2529, 0.7417, 0.3034], ["O", 0.0352, 0.1643, 0.8609], ["Y", 0.428, 0.5525, 0.0314], ["Y", 0.4564, 0.9812, 0.9552], ["O", 0.337, 0.96, 0.2832], ["O", 0.8601, 0.6368, 0.578], ["O", 0.2487, 0.5749, 0.1352], ["Y", 0.2241, 0.7802, 0.0896], ["O", 0.7177, 0.8248, 0.2248], ["O", 0.578, 0.4118, 0.0248], ["Ti", 0.6503, 0.1819, 0.4602], ["Ti", 0.085, 0.8119, 0.333], ["O", 0.5218, 0.9808, 0.7593], ["O", 0.7596, 0.3084, 0.4121], ["Ti", 0.435, 0.0756, 0.2547], ["Ti", 0.0648, 0.1692, 0.6882], ["O", 0.1656, 0.3088, 0.7313], ["O", 0.9466, 0.0997, 0.5977], ["O", 0.1483, 0.0237, 0.7356], ["O", 0.6013, 0.3159, 0.7449], ["O", 0.7397, 0.1413, 0.7592], ["O", 0.9375, 0.4834, 0.9054], ["O", 0.0, 0.969, 0.3785], ["O", 0.8689, 0.5048, 0.3546], ["Ti", 0.5726, 0.1313, 0.7466], ["Ti", 0.3917, 0.608, 0.5601], ["O", 0.298, 0.385, 0.2708], ["O", 0.3869, 0.993, 0.5135], ["O", 0.6624, 0.7279, 0.6885], ["Ti", 0.9179, 0.5298, 0.7556], ["Ti", 0.9372, 0.6271, 0.4302], ["O", 0.5782, 0.8262, 0.9331], ["Y", 0.7269, 0.0259, 0.2103], ["O", 0.767, 0.463, 0.6927], ["O", 0.1857, 0.8662, 0.4803], ["O", 0.8797, 0.1655, 0.2204], ["Ti", 0.7007, 0.7445, 0.8797], ["Ti", 0.2205, 0.5449, 0.29], ["O", 0.4099, 0.7636, 0.549], ["O", 0.2652, 0.5726, 0.6423], ["Ti", 0.8067, 0.2396, 0.0906], ["Ti", 0.8659, 0.7689, 0.1686], ["Ti", 0.2731, 0.3108, 0.8771], ["Y", 0.2019, 0.2685, 0.1359], ["O", 0.0914, 0.4491, 0.2373], ["Ti", 0.5153, 0.2667, 0.0487], ["O", 0.0268, 0.9264, 0.919], ["O", 0.7966, 0.8908, 0.8105], ["Ti", 0.8388, 0.7971, 0.6736], ["Ti", 0.3327, 0.1498, 0.5343], ["Ti", 0.6829, 0.5747, 0.6097], ["O", 0.3247, 0.3579, 0.5477], ["Ti", 0.1522, 0.0315, 0.9238], ["O", 0.5415, 0.3884, 0.2979], ["O", 0.3609, 0.5411, 0.4108], ["O", 0.9793, 0.8551, 0.6141], ["O", 0.6088, 0.0874, 0.5773], ["O", 0.5179, 0.5269, 0.635], ["O", 0.3596, 0.3554, 0.0233], ["O", 0.6595, 0.5583, 0.4521], ["O", 0.5381, 0.3026, 0.5073], ["O", 0.6015, 0.6157, 0.1644], ["O", 0.0397, 0.7228, 0.1784], ["O", 0.1151, 0.6705, 0.945], ["O", 0.9084, 0.9344, 0.1466], ["O", 0.3959, 0.1593, 0.1269], ["Ti", 0.1725, 0.4237, 0.6173], ["O", 0.8116, 0.7937, 0.0051], ["O", 0.42, 0.7469, 0.1121], ["Y", 0.9682, 0.3278, 0.3371], ["Y", 0.0386, 0.5457, 0.0706], ["O", 0.9109, 0.7659, 0.3557], ["O", 0.8472, 0.6066, 0.1197], ["O", 0.7833, 0.0671, 0.4099], ["O", 0.1092, 0.0938, 0.0773], ["O", 0.966, 0.3102, 0.0798], ["O", 0.1035, 0.1877, 0.2885], ["O", 0.1339, 0.916, 0.2183], ["O", 0.5799, 0.1092, 0.3327], ["O", 0.8016, 0.0802, 0.0115], ["O", 0.6455, 0.2029, 0.1291], ["O", 0.4178, 0.194, 0.6794], ["O", 0.0659, 0.3963, 0.5056], ["O", 0.3376, 0.6392, 0.8888], ["Ti", 0.0358, 0.053, 0.2208], ["Ti", 0.6963, 0.4321, 0.3362], ["O", 0.7588, 0.3982, 0.1781], ["O", 0.1788, 0.1482, 0.5585], ["O", 0.675, 0.5953, 0.9295], ["O", 0.2719, 0.1563, 0.9098], ["Ti", 0.4101, 0.3639, 0.3874], ["O", 0.7627, 0.8832, 0.5561], ["Ti", 0.9834, 0.3146, 0.9165], ["Ti", 0.3425, 0.8529, 0.4012], ["Ti", 0.5495, 0.7918, 0.201], ["Ti", 0.704, 0.5273, 0.0742], ["O", 0.9311, 0.3099, 0.7371], ["O", 0.3717, 0.4069, 0.7955], ["O", 0.0977, 0.6341, 0.4036], ["O", 0.2718, 0.9264, 0.9681], ["Ti", 0.7684, 0.2954, 0.7728], ["O", 0.1405, 0.3738, 0.9662], ["O", 0.1991, 0.7881, 0.7352], ["Ti", 0.8863, 0.983, 0.4953], ["Ti", 0.1372, 0.888, 0.6376], ["O", 0.5368, 0.9595, 0.1501]]}, "run_times": ["r²SCAN and HSE06 on the channel in our DFT code, 2 runs (3 to 12 atoms): 8 to 30 s each on 16 vCPUs (AMD EPYC, Intel Xeon).", "melt and quench of the film with PET-MAD, 16 runs (128 atoms): 1,854 to 2,181 s each on 4 vCPUs (AMD EPYC).", "relaxation of the sheet on the film with PET-MAD and D3, 16 runs (164 atoms): 467 to 1,077 s each on 4 vCPUs (AMD EPYC).", "r²SCAN+rVV10 relaxation of the stack in our DFT code, 16 runs (164 atoms): 61 to 167 s each on 16 vCPUs (AMD EPYC, Intel Xeon).", "melt, quench and vibrations of the glass with PET-MAD, on its energy's gradient, 6 runs (116 atoms): 3,520 to 4,761 s each on 4 vCPUs (AMD EPYC).", "r²SCAN relaxation of the glass in our DFT code, 6 runs (116 atoms): 169 to 1,050 s each on 16 vCPUs (AMD EPYC, Intel Xeon).", "levels of the glass in our DFT code, once with HSE06 and twice with dielectric-dependent PBE0, 6 runs (116 atoms): 367 to 795 s each on 16 vCPUs (AMD EPYC, Intel Xeon)."]}